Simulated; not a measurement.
{"formula": "MgNiP2O7", "space_group": "P-1", "property": "Bader charges", "method": {"name": "r²SCAN+U (U = 2.4 eV on Ni), with Bader's analysis of the density", "program": "our DFT code", "known_error": "In our tests on over 100 crystals, our DFT code's and VASP's mean charges of an element differed by 0.01 e in the median, and by about 0.3 e at most, in perchlorates, where our DFT code's match a calculation with all the electrons."}, "notes": ["Sites are numbered by element in the order of the structure's list, and are given only where an element's atoms differ by 0.05 e or more.", "A Bader charge is not an oxidation state: in a salt it's usually smaller, and in an alloy it also counts how the atoms share the space.", "Our own script averages the atoms' charges, and gives any maximum of the density on a bond between two like atoms of a non-metal or metalloid to those atoms.", "The remaining notes are on the crystal's structure and ground state.", "In our tests on oxides of divalent Mn or Ni, the gap in r²SCAN with a U was mostly too narrow, by up to 1.8 eV.", "r²SCAN+U can choose the wrong magnetic order, or give one to a crystal that really has none."], "structure": {"cell": {"a": 5.445, "b": 6.357, "c": 7.289, "alpha": 82.38, "beta": 87.24, "gamma": 71.73}, "sites": [["Mg", "2i", 0.1711, 0.3433, 0.3471], ["Ni", "2i", 0.2419, 0.836, 0.7997], ["P", "2i", 0.2659, 0.8039, 0.3869], ["P", "2i", 0.3126, 0.3131, 0.9065], ["O", "2i", 0.1031, 0.649, 0.431], ["O", "2i", 0.1087, 0.0459, 0.3268], ["O", "2i", 0.1433, 0.5466, 0.8293], ["O", "2i", 0.2009, 0.1301, 0.8843], ["O", "2i", 0.3977, 0.31, 0.1039], ["O", "2i", 0.4236, 0.7215, 0.2087], ["O", "2i", 0.447, 0.7862, 0.5465]], "relaxed_in": "r²SCAN+U (U = 2.4 eV on Ni)", "starting_structure": "a calculated one from the Alexandria database"}, "values": {"mean_charges_e": {"Mg": 1.79, "Ni": 1.43, "P": 3.9, "O": -1.57}, "charges_of_unlike_sites_e": {"O1": -1.62, "O2": -1.56, "O3": -1.56, "O4": -1.53, "O5": -1.55, "O6": -1.63, "O7": -1.56}, "mean_basin_volumes_Å3": {"Mg": 4.8, "Ni": 10.1, "P": 2.7, "O": 14.1}}, "ground_state": {"method": "r²SCAN+U", "program": "our DFT code", "energy_above_hull_meV_per_atom": 4, "magnetic_order": "antiferromagnetic"}, "run_times": {"this_property": ["Our DFT code, r²SCAN+U single point with Bader charges (44 atoms, 90 k-points, spin-polarised): 1.7 min on 16 vCPUs (AMD EPYC)."]}}